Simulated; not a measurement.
{"formula": "LuVO4", "space_group": "I4_1/amd", "property": "relaxed structure and ground state", "method": {"name": "rev-vdW-DF2", "program": "VASP 6.6.1", "in_general": "The crystal is relaxed with density functional theory in VASP, a plane-wave PAW code, using rev-vdW-DF2, a nonlocal van der Waals functional, with spin. DFT starts from a learned potential's guess (PET-MAD or PET-OMat) where that lies near the starting structure, and from the starting structure too where the guess goes far. A few collinear magnetic orders are tried wherever a moment survives, and the relaxation keeps the starting symmetry unless such an order lowers it. All this is at 0 K, for perfectly ordered crystals, without zero-point energy, spin–orbit coupling or a Hubbard U. VASP gives the energies, forces and stresses, and our own optimiser moves the atoms and the cell, with the stress corrected for the finite cutoff."}, "values": {"volume_Å3_per_atom": 12.9, "density_g_per_cm3": 6.22, "formation_energy_eV_per_atom": -3.14, "band_gap_eV": 2.87, "least_direct_gap_eV": 2.87, "magnetic_order": "none"}, "structure": {"origin_choice": 2, "cell": {"a": 7.048, "c": 6.233}, "sites": [["Lu", "4a", 0, 0.75, 0.125], ["V", "4b", 0, 0.25, 0.375], ["O", "16h", 0, 0.0627, 0.1994]], "relaxed_in": "rev-vdW-DF2", "starting_structure": "a measured one from the Crystallography Open Database", "before_relaxation": {"space_group": "I4_1/amd", "origin_choice": 2, "cell": {"a": 7.023, "c": 6.23}, "sites": [["Lu", "4a", 0, 0.75, 0.125], ["V", "4b", 0, 0.25, 0.375], ["O", "16h", 0, 0.0638, 0.2039]]}}, "measured": ["Measured at 298 K: a = 7.023 Å and c = 6.230 Å (Patwe et al., American Mineralogist, 2009; COD 9013518). The relaxed volume is 0.8% larger. In the measured cell, the relaxed fractional coordinates put every atom within 0.03 Å of its measured place."], "notes_on_the_results": {"notes": ["Relaxed LuVO₄: space group I4_1/amd, 12 atoms in the primitive cell, 12.90 Å³ per atom, 6.22 g/cm³", "Neighbours: Lu has 8 O (4 at 2.25 and 4 at 2.41 Å) [distorted LuO₈ triangular dodecahedron]. V has 4 O at 1.71 Å [VO₄ tetrahedron, angles 101 to 114°]. O has 1 V at 1.71 Å and 2 Lu at 2.25 and 2.41 Å. The shortest Lu–V distance is 3.12 Å, Lu–Lu 3.85 Å and V–V 3.85 Å.", "Formation energy: −3.140 eV per atom, from hcp Lu (space group P6_3/mmc), bcc V (space group Im-3m) and O₂ molecules.", "Magnetism: no moments survive from a start with parallel spins.", "Band gap (rev-vdW-DF2): 2.87 eV, direct, at Γ."]}, "run_times": {"this_calculation": ["VASP, rev-vdW-DF2 single point, 2 runs (12 atoms): 67 s (3×3×3 k-mesh, spin-polarised, light settings) and 1.8 min (5×5×5 k-mesh) on 16 vCPUs (AMD EPYC).", "The learned potential PET-OMat, finite-difference Hessian to precondition DFT's relaxation (12 atoms): 10 s on 4 vCPUs (AMD EPYC).", "VASP, rev-vdW-DF2 relaxation (12 atoms, 3×3×3 k-mesh, 4 steps): 2.4 min on 16 vCPUs (AMD EPYC).", "VASP, rev-vdW-DF2 single point with band energies (12 atoms, 4×4×4 k-mesh, bands at 64 k-points): 2.4 min on 16 vCPUs (AMD EPYC).", "Together these used 2.1 vCPU-hours."]}}